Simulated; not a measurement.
{"molecule": "NiHCl", "what": "How chlorohydridonickel ionises, takes up an electron and breaks into ions, in the gas", "formula": "HClNi", "about": "Each species is calculated as one molecule in vacuum, in its lowest form found. Molecules are chosen to fill series, and some have never been made.", "series": ["The ions of MHCl, in the gas", "The ions of NiClX, in the gas", "The ions of NiHX, in the gas", "The ions of NiH₂₋ₙClₙ, in the gas", "Ions by the loss of H from MHCl, in the gas", "Ions by the loss of X from NiClX, in the gas", "Ions by the loss of H from NiHX, in the gas", "Ions by the loss of Cl from MHCl, in the gas", "Ions by the loss of Cl from NiClX, in the gas", "Ions by the loss of X from NiHX, in the gas"], "method": {"program": "PySCF 2.15.1, with density fitting. Our own code converges most of its orbitals, by direct minimisation, moves the atoms, and does some of its sums in a faster order.", "structures": "Relaxed in ωB97X-D3(BJ) and def2-TZVP (def2-SVP on C and H past 12 atoms), with core potentials beyond Kr, and with diffuse s and p functions for an anion. Differences of its forces gave the harmonic vibrations. Hirshfeld's charges and spins rest on spherical, spin-restricted Hartree–Fock atoms in their ground configurations, with fractional fillings.", "search": "A neutral's shapes, conformers and spins were searched with the learned potential OrbMol-v2, and then with DFT. Each ion was relaxed in its likely spins, first in def2-SVP, from the neutral's structure, from forms that the potential proposed and, with up to 8 atoms, from stretched and bent ones. It's the lowest form that any start reached, even if its bonds changed. Other isomers weren't searched for, and may lie lower.", "energies": "Differences of single points on those structures, with all electrons and scalar relativity (X2C), in x2c-TZVPPall with diffuse s, p and d functions (on H, x2c-TZVPall with a diffuse s). Each electronic state is the lowest found in ωB97X-D3(BJ), and the other methods start from it. Open shells are unrestricted, and so is a singlet where that was found to lower it. The main method is ωB97M-V, whose VV10 term is added after convergence, and B2GP-PLYP is a double hybrid. Each species has the spin that is lowest in ωB97M-V, unless all three other functionals put another lower. PBE0, and r²SCAN more so, tend to spread a hole or an extra electron too widely, which makes such ions too stable. An anion counts only if it holds its electron, in ωB97M-V and at its own structure, since the energy of one that doesn't depends on the basis.", "CCSD(T)": "On BHandHLYP's determinant of the same state, in x2c-QZVPPall with diffuse s to f functions (on H, x2c-TZVPPall with diffuse s and p). The empty orbitals are cut to the natural ones with fillings over about 10⁻⁴, and MP2 adds the rest. The valence is correlated, with the outer core of groups 1 to 12 and the filled d shell of groups 13 and 14. It isn't extrapolated to a complete basis.", "shared_terms": "Every method's value includes the same spin–orbit shift, from two-component X2C with Boettger's screening, in a split-valence basis, with 30% exact and 70% non-collinear Slater exchange, whose spin part is scaled where a transition metal's spin would otherwise change. In tests that scaling itself lowered a state by up to 0.14 eV (2% of an ionisation energy), and which states had it isn't recorded. The shift can also miss much of a degenerate level's lowering, which matters most in small radicals of heavy metals. Adiabatic values and thresholds are for 0 K, with the same unscaled zero-point energies. Vertical ones have none. An affinity is positive where the anion lies below the neutral.", "neutrals_whose_search_was_refined_in_PBE0-D3(BJ)_in_dft": ["NiHCl", "NiCl"]}, "checks_against_measurements": ["On 24 measured vertical ionisation energies of transition metals' compounds (d⁰ and d¹⁰ halides and oxides, metallocenes and two carbonyls), ωB97M-V is off by a mean of 0.22 eV (2.3%), which passes the limit of 5% that was set beforehand, as do its trends. It had no case like this one, so this counts as unchecked.", "On 23 measured adiabatic ionisation energies of transition metals' compounds (small oxides, carbonyls, Cp compounds and three monofluorides), ωB97M-V is off by a mean of 0.22 eV (2.9%), which passes the limit of 5% that was set beforehand, as do its trends. It had no case like this one, so this counts as unchecked.", "On 36 measured adiabatic electron affinities of transition metals' compounds (mostly oxides and carbonyls, with only two halides), ωB97M-V is off by a mean of 0.20 eV (9.8%), which passes the limit of 12% that was set beforehand, as do its trends. It had no case like this one, so this counts as unchecked.", "On 14 measured vertical detachment energies (two thirds of them of metal halides' closed-shell anions), ωB97M-V is off by a mean of 0.13 eV (2.7%), but that is too few to judge. It gave no value for 1 more. Its mean signed error is -2.0%, and its largest is 0.22 eV. Its differences between related molecules are 17% off, and 5 of the 5 that are clearly not zero have the right sign. The other methods' mean errors are PBE0-D3(BJ) 11.1% on 14, r²SCAN-D4 15.0% on 14, B2GP-PLYP-D3(BJ) 5.4% on 14, CCSD(T) 1.2% on 14.", "On 16 measured thresholds of dissociative ionisation (of halomethanes, three hydrides and three carbonyls), ωB97M-V is off by a mean of 0.25 eV (2.1%), which passes the limit of 3% that was set beforehand, as do its trends. It had no case like this one, so this counts as unchecked.", "Vertical affinities and the other thresholds have no check of their own."], "check_of_the_search": "120 of these molecules, of up to 25 atoms, were drawn at random and calculated again from other starts, with twice the search. Of 63 main-group ones, 59 kept their ionisation energies and adiabatic affinity within 0.05 eV (about 0.5% of an ionisation energy), and in 1 a value changed by over 0.2 eV or only one search found the ion. Of 57 with a transition metal, 54 kept their ionisation energies and adiabatic affinity within 0.05 eV (about 0.5% of an ionisation energy), and in none a value changed by over 0.2 eV or only one search found the ion.", "check_in_a_second_code": "Psi4 1.11 repeated ωB97M-V's single points for 56 small molecules drawn at random, from its own first guess and with no search for the electronic state. Of 99 adiabatic ionisation energies and affinities, 88 agree within 0.02 eV (about 0.2% of an ionisation energy, or 1% of an affinity), and 9 differ by over 0.1 eV. In 8 of those Psi4's total energies are the higher, as they would be if it stopped in a higher state. The median difference is 0.3 meV. ", "doubts": ["Some of these results are doubtful; see the notes after them."], "ionisation": {"vertical_ionisation_energy": {"eV": {"ωB97M-V": 11.07, "PBE0-D3(BJ)": 10.94, "r²SCAN-D4": 10.73, "B2GP-PLYP-D3(BJ)": 11.19, "CCSD(T)": 11.12}, "agreement": "They agree on its sign, and span 0.46 eV (4% of ωB97M-V's).", "of_which_eV": {"spin–orbit": -0.01}}, "adiabatic_ionisation_energy": {"the_ion_is": "rearranged", "eV": {"ωB97M-V": 8.14, "PBE0-D3(BJ)": 8.27, "r²SCAN-D4": 8.84, "B2GP-PLYP-D3(BJ)": 7.77, "CCSD(T)": 8.18}, "agreement": "They agree on its sign, and span 1.07 eV (13% of ωB97M-V's).", "of_which_eV": {"zero-point": 0.06, "spin–orbit": -0.01}}, "the_ion's_relaxation_from_the_neutral's_structure_in_ωB97M-V_eV": -2.99, "the_orbital_that_is_emptied_in_ωB97M-V": {"percent_on": {"Cl 3p": 83, "Ni 3d": 16}, "rms_radius_Å": 1.4, "without_that_electron_it_is_a": "quartet"}, "notes": ["NiHCl⁺ has 1 stretched or broken Ni–H bond (2.87 Å) and 1 new Cl–H contact at a bonding distance (1.29 Å).", "A spectrum is unlikely to show the adiabatic value, since that form is so unlike the neutral, and a barrier may lie between them."]}, "attachment": {"vertical_electron_affinity": {"eV": {"ωB97M-V": 2.29, "PBE0-D3(BJ)": 2.19, "r²SCAN-D4": 2.18, "B2GP-PLYP-D3(BJ)": 2.74, "CCSD(T)": 2.39}, "agreement": "They agree on its sign, and span 0.56 eV (24% of ωB97M-V's).", "of_which_eV": {"spin–orbit": 0.01}}, "adiabatic_electron_affinity": {"eV": {"ωB97M-V": 2.52, "PBE0-D3(BJ)": 2.38, "r²SCAN-D4": 2.34, "B2GP-PLYP-D3(BJ)": 2.95, "CCSD(T)": 2.57}, "agreement": "They agree on its sign, and span 0.61 eV (24% of ωB97M-V's).", "of_which_eV": {"zero-point": -0.02, "spin–orbit": 0.02}}, "anion's_vertical_detachment_energy": {"eV": {"ωB97M-V": 2.62, "PBE0-D3(BJ)": 2.49, "r²SCAN-D4": 2.55, "B2GP-PLYP-D3(BJ)": 2.98, "CCSD(T)": 2.65}, "agreement": "They agree on its sign, and span 0.49 eV (19% of ωB97M-V's).", "of_which_eV": {"spin–orbit": 0.02}}, "the_ion's_relaxation_from_the_neutral's_structure_in_ωB97M-V_eV": -0.23, "the_extra_electron's_orbital_in_the_relaxed_anion_in_ωB97M-V": {"percent_on": {"Ni 3d": 65, "Ni 4s": 32}, "rms_radius_Å": 1.3, "without_that_electron_it_is_a": "triplet"}}, "breaking": {"a_threshold_is": "The least energy that an electron has to bring, for two parts at rest in their lowest forms. An ion can appear later than that, since no barrier or rate of breaking is calculated, and attachment happens only at the molecule's resonances, which aren't calculated either. A negative threshold means that the step gives out energy. To break a bond into neutrals or an ion pair, an electron usually has to excite the molecule first, which can take several eV more than the energy given. Only the breaks that are listed were calculated, and another, such as one within a ligand or the loss of H2 or HX, may need less.", "breaks": [{"parts": [{"species": "NiCl", "name": "nickel monochloride", "spins": {"NiCl": "doublet", "NiCl⁺": "triplet", "NiCl⁻": "triplet"}, "in_ωB97M-V_eV": {"adiabatic ionisation energy": 9.22, "adiabatic electron affinity": 1.34}}, {"species": "H", "name": "hydrogen atom", "spins": {"H": "doublet", "H⁺": "singlet", "H⁻": "singlet"}, "in_ωB97M-V_eV": {"adiabatic ionisation energy": 13.45, "adiabatic electron affinity": 0.76}}], "thresholds": [{"bond dissociation energy at 0 K": "NiHCl → NiCl + H", "eV": {"ωB97M-V": 2.35, "PBE0-D3(BJ)": 2.41, "r²SCAN-D4": 2.71, "B2GP-PLYP-D3(BJ)": 2.89, "CCSD(T)": 2.47}, "agreement": "They agree on its sign, and span 0.54 eV (23% of ωB97M-V's).", "of_which_eV": {"zero-point": -0.14, "spin–orbit": -0.03}}, {"dissociative ionisation": "e⁻ + NiHCl → NiCl⁺ + H + 2 e⁻", "eV": {"ωB97M-V": 11.56, "PBE0-D3(BJ)": 11.46, "r²SCAN-D4": 11.53, "B2GP-PLYP-D3(BJ)": 11.59, "CCSD(T)": 11.64}, "agreement": "They agree on its sign, and span 0.18 eV (2% of ωB97M-V's).", "of_which_eV": {"zero-point": -0.14, "spin–orbit": 0.0}, "dissociation_energy_of_NiHCl⁺_into_these_in_ωB97M-V_eV": 3.42}, {"dissociative ionisation": "e⁻ + NiHCl → NiCl + H⁺ + 2 e⁻", "eV": {"ωB97M-V": 15.8, "PBE0-D3(BJ)": 16.04, "r²SCAN-D4": 16.31, "B2GP-PLYP-D3(BJ)": 16.46, "CCSD(T)": 16.07}, "agreement": "They agree on its sign, and span 0.66 eV (4% of ωB97M-V's).", "of_which_eV": {"zero-point": -0.14, "spin–orbit": -0.03}, "dissociation_energy_of_NiHCl⁺_into_these_in_ωB97M-V_eV": 7.66}, {"dissociative attachment": "e⁻ + NiHCl → NiCl⁻ + H", "eV": {"ωB97M-V": 1.0, "PBE0-D3(BJ)": 0.97, "r²SCAN-D4": 1.07, "B2GP-PLYP-D3(BJ)": 1.21, "CCSD(T)": 1.07}, "agreement": "They agree on its sign, and span 0.24 eV (24% of ωB97M-V's).", "of_which_eV": {"zero-point": -0.15, "spin–orbit": 0.0}, "dissociation_energy_of_NiHCl⁻_into_these_in_ωB97M-V_eV": 3.52}, {"dissociative attachment": "e⁻ + NiHCl → NiCl + H⁻", "eV": {"ωB97M-V": 1.58, "PBE0-D3(BJ)": 1.82, "r²SCAN-D4": 2.03, "B2GP-PLYP-D3(BJ)": 2.38, "CCSD(T)": 1.75}, "agreement": "They agree on its sign, and span 0.80 eV (51% of ωB97M-V's).", "of_which_eV": {"zero-point": -0.14, "spin–orbit": -0.03}, "dissociation_energy_of_NiHCl⁻_into_these_in_ωB97M-V_eV": 4.1}, {"ion pair": "e⁻ + NiHCl → NiCl⁺ + H⁻ + e⁻", "eV": {"ωB97M-V": 10.8, "PBE0-D3(BJ)": 10.87, "r²SCAN-D4": 10.85, "B2GP-PLYP-D3(BJ)": 11.08, "CCSD(T)": 10.92}, "agreement": "They agree on its sign, and span 0.28 eV (3% of ωB97M-V's).", "of_which_eV": {"zero-point": -0.14, "spin–orbit": 0.0}}]}, {"parts": [{"species": "NiH", "name": "nickel monohydride", "spins": {"NiH": "doublet", "NiH⁺": "triplet", "NiH⁻": "triplet"}, "in_ωB97M-V_eV": {"adiabatic ionisation energy": 8.58, "adiabatic electron affinity": 0.34}}, {"species": "Cl", "name": "chlorine atom", "spins": {"Cl": "doublet", "Cl⁺": "triplet", "Cl⁻": "singlet"}, "in_ωB97M-V_eV": {"adiabatic ionisation energy": 12.99, "adiabatic electron affinity": 3.59}}], "thresholds": [{"bond dissociation energy at 0 K": "NiHCl → NiH + Cl", "eV": {"ωB97M-V": 3.38, "PBE0-D3(BJ)": 3.48, "r²SCAN-D4": 3.7, "B2GP-PLYP-D3(BJ)": 3.77, "CCSD(T)": 3.38}, "agreement": "They agree on its sign, and span 0.39 eV (12% of ωB97M-V's).", "of_which_eV": {"zero-point": -0.05, "spin–orbit": -0.04}}, {"dissociative ionisation": "e⁻ + NiHCl → NiH⁺ + Cl + 2 e⁻", "eV": {"ωB97M-V": 11.96, "PBE0-D3(BJ)": 11.97, "r²SCAN-D4": 12.24, "B2GP-PLYP-D3(BJ)": 11.91, "CCSD(T)": 11.97}, "agreement": "They agree on its sign, and span 0.33 eV (3% of ωB97M-V's).", "of_which_eV": {"zero-point": -0.04, "spin–orbit": -0.04}, "dissociation_energy_of_NiHCl⁺_into_these_in_ωB97M-V_eV": 3.83}, {"dissociative ionisation": "e⁻ + NiHCl → NiH + Cl⁺ + 2 e⁻", "eV": {"ωB97M-V": 16.37, "PBE0-D3(BJ)": 16.45, "r²SCAN-D4": 16.73, "B2GP-PLYP-D3(BJ)": 16.66, "CCSD(T)": 16.28}, "agreement": "They agree on its sign, and span 0.45 eV (3% of ωB97M-V's).", "of_which_eV": {"zero-point": -0.05, "spin–orbit": -0.01}, "dissociation_energy_of_NiHCl⁺_into_these_in_ωB97M-V_eV": 8.23}, {"dissociative attachment": "e⁻ + NiHCl → NiH⁻ + Cl", "eV": {"ωB97M-V": 3.04, "PBE0-D3(BJ)": 3.01, "r²SCAN-D4": 3.09, "B2GP-PLYP-D3(BJ)": 3.39, "CCSD(T)": 2.94}, "agreement": "They agree on its sign, and span 0.45 eV (15% of ωB97M-V's).", "of_which_eV": {"zero-point": -0.07, "spin–orbit": -0.05}, "dissociation_energy_of_NiHCl⁻_into_these_in_ωB97M-V_eV": 5.56}, {"dissociative attachment": "e⁻ + NiHCl → NiH + Cl⁻", "eV": {"ωB97M-V": -0.2, "PBE0-D3(BJ)": -0.04, "r²SCAN-D4": 0.13, "B2GP-PLYP-D3(BJ)": 0.26, "CCSD(T)": -0.15}, "agreement": "They disagree on its sign, and span 0.46 eV (230% of ωB97M-V's).", "of_which_eV": {"zero-point": -0.05, "spin–orbit": 0.0}, "dissociation_energy_of_NiHCl⁻_into_these_in_ωB97M-V_eV": 2.32}, {"ion pair": "e⁻ + NiHCl → NiH⁺ + Cl⁻ + e⁻", "eV": {"ωB97M-V": 8.38, "PBE0-D3(BJ)": 8.45, "r²SCAN-D4": 8.67, "B2GP-PLYP-D3(BJ)": 8.4, "CCSD(T)": 8.44}, "agreement": "They agree on its sign, and span 0.29 eV (3% of ωB97M-V's).", "of_which_eV": {"zero-point": -0.04, "spin–orbit": 0.0}}]}], "notes": ["In ωB97M-V the lowest dissociative ionisation here is e⁻ + NiHCl → NiCl⁺ + H + 2 e⁻, at 11.56 eV. It's the lowest in the other methods too.", "In ωB97M-V the lowest dissociative attachment here is e⁻ + NiHCl → NiH + Cl⁻, at -0.20 eV. It's the lowest in the other methods too."]}, "structures": [{"species": "NiHCl", "spin": "triplet", "⟨S²⟩_in_ωB97M-V": 2.01, "spins_relaxed": ["singlet", "triplet"], "electronic_energies_of_other_low_spins_over_this_one_eV": {"singlet": {"ωB97M-V": 0.51, "PBE0-D3(BJ)": 0.53, "r²SCAN-D4": 0.47, "B2GP-PLYP-D3(BJ)": 0.71, "note": "This is a mixture of spins (⟨S²⟩ is 0.77 in ωB97M-V), so the pure singlet's gap may differ much."}}, "in_ωB97X-D3(BJ)": {"parts": [{"part": "Ni", "count": 1, "Hirshfeld_charge_e": 0.42, "Hirshfeld_spin": 1.82}, {"part": "H", "count": 1, "distances_Å": {"Ni–H": 1.515}, "Hirshfeld_charge_e": -0.12, "Hirshfeld_spin": 0.07}, {"part": "Cl", "count": 1, "distances_Å": {"Ni–Cl": 2.118}, "Hirshfeld_charge_e": -0.29, "Hirshfeld_spin": 0.1}], "angles_degrees": {"Cl–Ni–H": [151]}, "zero_point_energy_eV": 0.165, "harmonic_wavenumbers_cm⁻¹": "305 423 1935", "atoms_Å": "Ni 0.000 0.000 0.000; H -1.348 0.145 0.676; Cl 1.331 -1.068 -1.254"}}, {"species": "NiHCl⁺", "spin": "doublet", "⟨S²⟩_in_ωB97M-V": 0.75, "spins_relaxed": ["doublet", "quartet"], "starts_relaxed": {"by the learned potential": 28, "by DFT": 15}, "in_ωB97X-D3(BJ)": {"parts": [{"part": "Ni", "count": 1, "Hirshfeld_charge_e": 0.64, "Hirshfeld_spin": 0.98}, {"part": "H", "count": 1, "distances_Å": {"Ni–H": 2.866}, "Hirshfeld_charge_e": 0.2, "Hirshfeld_spin": 0.0}, {"part": "Cl", "count": 1, "distances_Å": {"Ni–Cl": 2.3}, "Hirshfeld_charge_e": 0.16, "Hirshfeld_spin": 0.01}], "angles_degrees": {"Cl–Ni–H": [26]}, "zero_point_energy_eV": 0.229, "harmonic_wavenumbers_cm⁻¹": "219 552 2921", "atoms_Å": "Ni 0.000 0.000 0.000; H -2.700 -0.178 0.943; Cl -2.070 -0.989 0.163"}}, {"species": "NiHCl⁻", "spin": "doublet", "⟨S²⟩_in_ωB97M-V": 0.76, "spins_relaxed": ["doublet", "quartet"], "starts_relaxed": {"by the learned potential": 24, "by DFT": 9}, "in_ωB97X-D3(BJ)": {"parts": [{"part": "Ni", "count": 1, "Hirshfeld_charge_e": -0.24, "Hirshfeld_spin": 1.01}, {"part": "H", "count": 1, "distances_Å": {"Ni–H": 1.535}, "Hirshfeld_charge_e": -0.24, "Hirshfeld_spin": -0.01}, {"part": "Cl", "count": 1, "distances_Å": {"Ni–Cl": 2.2}, "Hirshfeld_charge_e": -0.51, "Hirshfeld_spin": 0.0}], "angles_degrees": {"Cl–Ni–H": [180]}, "zero_point_energy_eV": 0.182, "harmonic_wavenumbers_cm⁻¹": "321 450 450 1720", "atoms_Å": "Ni 0.000 0.000 0.000; H 1.326 0.591 -0.501; Cl -1.900 -0.846 0.718"}}], "notes_on_the_results": {"doubts": ["In the reference determinant of B2GP-PLYP-D3(BJ), NiCl is a mixture of spins (⟨S²⟩ is 1.59, against 0.75 for a pure doublet), which makes B2GP-PLYP-D3(BJ) less sure.", "In ωB97M-V and B2GP-PLYP-D3(BJ), NiCl slid away from the electronic state that it started in.", "The methods disagree on the spin of NiCl⁻: the singlet is lower in B2GP-PLYP-D3(BJ), by up to 0.49 eV. The relaxed NiCl⁻ is taken as the triplet in every method.", "In the reference determinant of B2GP-PLYP-D3(BJ), NiH is a mixture of spins (⟨S²⟩ is 1.41, against 0.75 for a pure doublet), which makes B2GP-PLYP-D3(BJ) less sure.", "The methods disagree on the spin of NiH⁻: the singlet is lower in B2GP-PLYP-D3(BJ), by up to 0.58 eV. The relaxed NiH⁻ is taken as the triplet in every method."]}, "run_times": ["ωB97X-D3(BJ) relaxations of a neutral species, with its vibrations, and its single points in four functionals and with spin–orbit coupling, and its ions at that structure, its Hartree–Fock orbitals and its dipole in small fields, in PySCF, 5 runs (1 to 3 atoms): 6 to 480 s each on 4 vCPUs (AMD EPYC).", "CCSD(T) in a quadruple-zeta basis, in PySCF, 6 runs (2 to 3 atoms): 109 to 423 s each on 8 vCPUs (AMD EPYC, Intel Xeon).", "search over the ions' shapes, conformers and spins, with the learned potential OrbMol-v2 (3 atoms): 18 s on 4 vCPUs (AMD EPYC).", "ωB97X-D3(BJ) relaxations of a cation, with its vibrations, and its single points in four functionals and with spin–orbit coupling, in PySCF, 5 runs (1 to 3 atoms): 4 to 372 s each on 4 vCPUs (AMD EPYC, Intel Xeon).", "ωB97X-D3(BJ) relaxations of an anion, with its vibrations, and its single points in four functionals and with spin–orbit coupling, in PySCF, 5 runs (1 to 3 atoms): 4 to 379 s each on 4 vCPUs (AMD EPYC).", "CCSD(T) in a quadruple-zeta basis, in PySCF, 9 runs (1 to 2 atoms): 4 to 55 s each on 4 vCPUs (AMD EPYC, Intel Xeon).", "search over shapes, conformers and spins, with the learned potential OrbMol-v2 (2 atoms): 8 s on 4 vCPUs (Intel Xeon)."]}